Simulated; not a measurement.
{"property": "capture of carriers at a defect's level", "host": "4H-SiC", "formula": "SiC", "space_group": "P6_3mc", "defect": "P on a site of Si next to Ti on a site of Si", "symbol": "P_Si–Ti_Si", "level": "(+1/0)", "lies_on": "the quasi-cubic site of Si and the quasi-cubic site of Si", "series": ["Capture at the levels of P_Si–Ti_Si in 4H-SiC", "Capture at the (+1/0) level of P_Si in 4H-SiC, alone and with a neighbouring defect", "Capture at the (+1/0) level of Ti_Si in 4H-SiC, alone and with a neighbouring defect"], "method": "Every value is calculated by DFT, and not measured, in our plane-wave PAW DFT code. Each is under its method's name: the screened hybrid HSE06; DD-r²SCAN, which is r²SCAN with a share of 1/ε∞ = 0.151 of unscreened exact exchange; the middle-range hybrid HISS; or plain r²SCAN, whose gap is too narrow. The cell has 160 sites, on r²SCAN's lattice, with a shifted 2×2×2 k-mesh and smooth cutoffs centred on 390 eV (HSE06, DD-r²SCAN, HISS and r²SCAN). Each charge's start came from a search of many sites, shapes and spins in r²SCAN and HSE06, on an earlier build. HSE06 relaxed those starts. To find two states that a downhill path joins, one charge's structure is then given the other charge and relaxed. Each method relaxed both states at those spins, and followed each along the line through the minima, with closed shells kept unpolarised. Lower electronic states were searched for at both minima's structures, and not at the other points. The points take a looser SCF tolerance than the default, which moved a test's energy by under 0.2 meV. Where the carrier leaves its orbital on the defect, the difference of the two curves is extended as a straight line. Levels have Kumagai and Oba's correction (Phys. Rev. B 89, 195205), and count from that method's own band edges. The ions beyond the cell are added, as a second vibration that a point charge displaces, to the relaxation energies, Huang–Rhys factors, light, barriers and cross-sections. Cross-sections follow Alkauskas, Yan and Van de Walle (Phys. Rev. B 90, 075202), on each method's anharmonic curves. All take HSE06's electron–phonon coupling with the bands within 26 meV of the edge, uncorrected for the cell's charge, and a point charge's Sommerfeld factor at HSE06's harmonic mean mass. That analysis is by our own code. There is no spin–orbit coupling, dispersion term, vibrational entropy or narrowing of the gap by vibrations.", "lab_check": {"result": "This kind missed most of the marks that were set before it was compared with measurements. Only its levels passed. The figures are HSE06's, mostly for Si, Ge and GaN, and no gate oxide or silicon nitride was checked.", "levels": "Passed in HSE06 and DD-r²SCAN, and missed in the other two. 55 of 57 were found, and missed by 0.13 eV on average (10% of the gap), and by up to 0.67. DD-r²SCAN's missed by 0.13, HISS's by 0.18 and r²SCAN's by 0.28. Differences within a host missed by 0.14 eV, which is 90% of their mean size, though those over 0.2 eV had the right sign in 93% of pairs. The only three in oxides (Ga₂O₃ and ZnO) were all about 0.4 eV too shallow (34 to 71% of their depth). HSE06's gaps of GaN and AlN are 8% too narrow, and the other hybrids' 5 to 16% too wide. Oxides' gaps may be further off.", "relaxation_energies": "Missed. 20 were too large by 0.17 eV on average (53% of the measured mean), as an offset and not a factor, and the other hybrids' were larger still. In GaN about 0.07 eV of that comes from how the measured ones are defined. Changes within a host were good to 28%, and those over 0.1 eV had the right sign in 96% of pairs. Ten phonon energies were 37% too low, largely as they leave out the ions beyond the cell.", "light": "Missed. All 16 energies were too low, by 0.45 eV on average (17%; DD-r²SCAN's missed by 12% and HISS's by 11%) and by up to 1.3 in ZnO, though changes over 0.2 eV within a host all had the right sign. Ten widths in GaN were within 11% on average, but their order was unreliable.", "cross_sections": "Missed badly. 30 of 44 got a value. The 16 that release under three times their relaxation energy were off by a median factor of 10, and by up to 10⁵. The other 14 were off by a median factor of about 6,000, and by up to 10¹⁰ or more, nearly all too low, as were all 7 at attractive centres.", "barriers": "Missed. The cross-sections' own had a value for only 11, which missed by 0.02 eV on average, or as much as their size. Of the 16 classical barriers on the curves, 8 were under 0.1 eV, and the rest were 0.12 to 2.3 eV. So a high barrier or a small cross-section here doesn't show that the real capture is slow."}, "known_error": "A random sample, of 69 levels of 25 defects, was repeated in HSE06 in a cell about twice as large, at one k-point. In gaps over 2 eV the levels moved by 0.3% of the gap on average, the relaxation energies by 1.5% of their mean and the barriers by 5% of theirs. In narrower gaps those were 1.3%, 7% and 27%, the last mostly in a few cases. Cross-sections typically moved under twofold, but at worst by over 10⁵ (in Ge). By the later, fuller set of those repeats, about one in nine distances between the minima, and one in seven Huang–Rhys factors, moved by 10% or more. Searching 26 crossings in all coordinates changed their barriers by about 20% of their mean, and lowered 5 by over 0.1 eV. In a small cell, VASP's HSE06 repeated 172 sums of the two relaxation energies to 0.3% of their mean in the wider gaps, and to 0.5% in the narrower. In one more it ended in another electronic state, and was 55% higher. A barrier that rests on an extended curve is rough. Searching 61 defects again, with three times the random moves, found a lower state at 7 of their 183 stable charges (4%).", "definitions": "Q is the mass-weighted distance along the straight line from the higher charge's minimum (x = 0) to the lower's (x = 1). A charge's relaxation energy is its energy at the other's structure above its own minimum. Its phonon energy is from the cell's curvature along Q about that minimum, and its Huang–Rhys factor counts the phonons in its relaxation. A barrier on the curves is the least classical energy at which the two states meet, with the carrier at its band's edge. Tunnelling or a crossing off the line can make a real activation energy far lower, and a repulsive centre's field adds to it. Marcus's is (released − λ)²/4λ, for the mean relaxation energy λ, where the two are within twofold. A capture is inverted if it releases more than the final charge's relaxation energy. Light's energies are vertical ones, between the level and that band's edge. They're given where they lie in the gap and both charges keep the carrier on the defect, and don't show that it glows. A width is at half height, for a Gaussian. It takes one vibration along the line for all those in the cell, and so is narrower than they would give wherever soft and stiff ones both take part. A cross-section is for direct capture by many phonons alone, into one final structure, and is the coefficient over √(3kT/m), with the density-of-states mass. It leaves out capture through excited or hydrogen-like states, other vibrations, Auger capture and light, so a real one can be far larger. The carrier is taken to be in its band, though many oxides trap holes by themselves. A host's atom between the sites, with an empty site beside it, has sometimes just swung aside by about 1 Å, with its bonds whole. A small v is a vacancy.", "band_gap_eV": {"HSE06": 3.14, "DD-r²SCAN": 3.5, "HISS": 3.68, "r²SCAN": 2.61}, "level_above_valence_band_eV": {"HSE06": 2.44, "DD-r²SCAN": 2.59, "HISS": 2.51, "r²SCAN": 2.19}, "distance_between_the_minima_u½Å": {"HSE06": 0.73, "DD-r²SCAN": 0.76, "HISS": 0.72, "r²SCAN": 0.71}, "longest_move_of_an_atom_Å": {"HSE06": 0.08, "DD-r²SCAN": 0.08, "HISS": 0.08, "r²SCAN": 0.07}, "part_of_each_relaxation_energy_from_ions_beyond_the_cell_eV": 0.09, "states": [{"charge": 1, "net_spin_μB": 0, "structure_in_HSE06": "One P lies on a 4-fold site of Si, with 4 C at 1.78 to 1.82 Å. One Ti lies on a 4-fold site of Si, with 4 C at 1.98 to 2.04 Å. Those two atoms are 3.12 Å apart.", "relaxation_energy_eV": {"HSE06": 0.37, "DD-r²SCAN": 0.38, "HISS": 0.43, "r²SCAN": 0.3}, "phonon_energy_meV": {"HSE06": 67, "DD-r²SCAN": 66, "HISS": 76, "r²SCAN": 60}, "Huang_Rhys_factor": {"HSE06": 4.9, "DD-r²SCAN": 5.1, "HISS": 5.2, "r²SCAN": 4.3}}, {"charge": 0, "net_spin_μB": 1, "structure_in_HSE06": "One P lies on a 4-fold site of Si, with 4 C at 1.75 to 1.83 Å. One Ti lies on a 4-fold site of Si, with 4 C at 2.02 to 2.10 Å. Those two atoms are 3.15 Å apart.", "relaxation_energy_eV": {"HSE06": 0.34, "DD-r²SCAN": 0.35, "HISS": 0.42, "r²SCAN": 0.26}, "phonon_energy_meV": {"HSE06": 63, "DD-r²SCAN": 62, "HISS": 73, "r²SCAN": 55}, "Huang_Rhys_factor": {"HSE06": 4.8, "DD-r²SCAN": 4.9, "HISS": 5.3, "r²SCAN": 3.8}}], "electron_capture": {"reaction": "P_Si–Ti_Si(+1) + e⁻ → P_Si–Ti_Si(0)", "centre": "attractive", "energy_released_eV": {"HSE06": 0.7, "DD-r²SCAN": 0.91, "HISS": 1.18, "r²SCAN": 0.41}, "barrier_rests_on_an_extended_curve_in": "DD-r²SCAN and r²SCAN", "barrier_on_the_curves_eV": {"r²SCAN": 0.03}, "Marcus's_barrier_eV": {"HSE06": 0.08, "DD-r²SCAN": 0.21, "HISS": 0.33, "r²SCAN": 0.02}, "emitted_light_eV": {"HSE06": 0.35, "DD-r²SCAN": 0.56, "HISS": 0.75, "r²SCAN": 0.16}, "its_width_at_0_K_eV": {"DD-r²SCAN": 0.38, "HISS": 0.44}, "absorbed_light_that_frees_the_carrier_eV": {"HSE06": 1.07, "DD-r²SCAN": 1.29, "HISS": 1.61, "r²SCAN": 0.72}, "doubts_on_the_cross_section": "An attractive centre often captures much faster through its hydrogen-like states.", "direct_multiphonon_cross_section_at_300_K_cm²": {"HSE06": 6.1e-15, "DD-r²SCAN": 7.7e-16, "HISS": 2.2e-16, "r²SCAN": 2e-14}, "its_range_among_the_hybrids_in_decades": 1.4, "in_HSE06": {"coupling_eV_per_u½Å": 0.051, "coupling_taken_at": "P_Si–Ti_Si(0)", "Sommerfeld_factor_at_300_K": 9.5, "coefficient_at_300_K_cm³_per_s": 1.2e-07, "cross_section_cm²": {"150 K": 1.1e-14, "450 K": 4.8e-15}, "its_activation_energy_near_300_K_eV": -0.02}}, "hole_capture": {"reaction": "P_Si–Ti_Si(0) + h⁺ → P_Si–Ti_Si(+1)", "centre": "neutral", "energy_released_eV": {"HSE06": 2.44, "DD-r²SCAN": 2.59, "HISS": 2.51, "r²SCAN": 2.19}, "barrier_on_the_curves_eV": {"HSE06": "over 2.5", "DD-r²SCAN": "over 2.5", "HISS": "over 2.5", "r²SCAN": "over 2.5"}, "Marcus's_barrier_eV": {"HSE06": "over 2.5", "DD-r²SCAN": "over 2.5", "HISS": "over 2.5", "r²SCAN": "over 2.5"}, "emitted_light_eV": {"HSE06": 2.07, "DD-r²SCAN": 2.21, "HISS": 2.07, "r²SCAN": 1.89}, "its_width_at_0_K_eV": {"HSE06": 0.4, "DD-r²SCAN": 0.4, "HISS": 0.45, "r²SCAN": 0.37}, "absorbed_light_that_frees_the_carrier_eV": {"HSE06": 2.79, "DD-r²SCAN": 2.94, "HISS": 2.93, "r²SCAN": 2.45}, "doubts_on_the_cross_section": "In HSE06 the capture releases over three times its relaxation energy, where one vibration gives far too little, and other routes usually take over.", "direct_multiphonon_cross_section_at_300_K_cm²": {"HSE06": "under 1e-24", "DD-r²SCAN": "under 1e-24", "HISS": "under 1e-24", "r²SCAN": "under 1e-24"}, "in_HSE06": {"coupling_eV_per_u½Å": 0.0063, "coupling_taken_at": "P_Si–Ti_Si(0)", "Sommerfeld_factor_at_300_K": 1.0}}, "agreement_between_methods": {"the_level_lies": {"in the gap's upper half": "HSE06, DD-r²SCAN, HISS and r²SCAN"}, "the_lower_barrier_on_the_curves_is": {"the electron's": "HSE06, DD-r²SCAN, HISS and r²SCAN"}, "the_electron's_capture_is": {"inverted": "HSE06, DD-r²SCAN, HISS and r²SCAN"}, "the_hole's_capture_is": {"inverted": "HSE06, DD-r²SCAN, HISS and r²SCAN"}, "range_of_λ_among_the_hybrids_as_percent_of_its_mean": 18}, "atoms_in_HSE06": {"orbital_that_takes_the_carrier": "By Löwdin's projections at x = 0.5 and one k-point, which can make like atoms differ, it has 81% on Ti1 (mostly d), and 1% on the half of the atoms that is furthest from the defect.", "bonds_and_near_distances_that_change_most_Å_from_+1_to_0": ["C7–Ti1 2.012 → 2.097", "C5–Ti1 1.983 → 2.045", "C1–Ti1 2.040 → 2.085", "C6–Ti1 1.984 → 2.023", "Si1–C5 1.876 → 1.837", "Si2–C7 1.877 → 1.843"], "columns": "atom | place at x = 0, in Å from the defect's middle | move to x = 1, in Å | moments at x = 0 and 1, in μB | Bader charges likewise", "nearest_atoms": ["P1 | 0.78 1.35 0.03 | 0.01 0.00 0.00 | 0.00 0.01 | 2.59 2.61", "Ti1 | -0.78 -1.35 -0.03 | 0.01 -0.03 -0.05 | 0.00 0.77 | 1.89 1.70", "C1 | 0.87 -0.31 -0.61 | 0.04 0.04 -0.01 | 0.00 0.02 | -2.47 -2.57", "C2 | 2.26 2.21 -0.57 | 0.01 0.02 0.00 | 0.00 0.00 | -2.62 -2.64", "C3 | -0.72 2.19 -0.57 | 0.00 0.00 0.00 | 0.00 0.00 | -2.60 -2.60", "C4 | 0.76 1.33 1.85 | 0.00 0.00 0.00 | 0.00 0.00 | -2.61 -2.61", "C5 | -2.42 -0.41 -0.62 | -0.04 0.03 -0.04 | 0.00 0.01 | -2.61 -2.73", "C6 | -0.79 -3.24 -0.63 | -0.01 -0.08 -0.01 | 0.00 0.01 | -2.61 -2.73", "C7 | -0.78 -1.35 1.98 | 0.01 -0.01 0.03 | 0.00 0.01 | -2.62 -2.73", "Si1 | -2.34 -0.45 -2.50 | -0.01 0.01 0.01 | 0.00 0.01 | 2.86 2.87", "Si2 | 0.76 -2.24 2.56 | -0.01 0.01 0.01 | 0.00 0.01 | 2.85 2.86"]}, "curves_in_HSE06": {"columns": "x | Q in u½Å | the cell's energy in eV above its own minimum, of P_Si–Ti_Si(+1) | of P_Si–Ti_Si(0). Brackets mark a point that the curve leaves out, as one charge's electrons are changing their state there or before it, and a dash one that wasn't obtained.", "points": ["-2.84 | -2.09 | 2.612 | –", "-2.12 | -1.56 | 1.411 | –", "-1.41 | -1.04 | 0.610 | (1.319)", "-0.70 | -0.51 | 0.145 | 0.717", "0.00 | 0.00 | 0.000 | 0.256", "0.25 | 0.18 | 0.018 | 0.145", "0.50 | 0.37 | 0.071 | 0.065", "0.75 | 0.55 | 0.159 | 0.016", "1.00 | 0.73 | 0.281 | 0.000", "1.74 | 1.28 | 0.827 | 0.140", "2.53 | 1.86 | 1.707 | 0.597", "3.35 | 2.46 | 2.917 | 1.395", "4.22 | 3.10 | 4.514 | 2.593"]}, "host_crystal": {"primitive_cell_Å": ["3.0779 0.0000 0.0000", "-1.5390 2.6655 0.0000", "0.0000 0.0000 10.0772"], "supercell_matrix": [[0, 4, 0], [2, -1, -1], [-5, -2, 0]], "nearest_image_Å": 12.3, "means_over_directions_in_r²SCAN": {"optical_permittivity": 6.64, "static_permittivity": 10.0, "mean_longitudinal_optical_phonon_meV": 121}, "masses_of_one_band_and_valley_in_HSE06": {"electron": {"density_of_states": 0.35, "harmonic_mean": 0.34}, "hole": {"density_of_states": 1.6, "harmonic_mean": 0.68}}}, "run_times": ["HSE06 relaxation and search for lower electronic states in our DFT code, 3 runs (160 atoms): 22 to 37 s each on one H100.", "HSE06 in our DFT code: both charges' relaxations, the points of both curves, and the searches for lower electronic states (160 atoms): 212 s on one H100.", "HSE06 relaxation of the perfect supercell, and band edges in the primitive cell, in our DFT code (160 atoms): 12 s on one H200.", "HSE06 electron–phonon couplings with the band edges in our DFT code (160 atoms): 96 s on one H100.", "DD-r²SCAN in our DFT code: both charges' relaxations, the points of both curves, and the searches for lower electronic states (160 atoms): 288 s on one H100.", "DD-r²SCAN relaxation of the perfect supercell, and band edges in the primitive cell, in our DFT code (160 atoms): 15 s on one H100.", "HISS in our DFT code: both charges' relaxations, the points of both curves, and the searches for lower electronic states (160 atoms): 426 s on one H100.", "HISS relaxation of the perfect supercell, and band edges in the primitive cell, in our DFT code (160 atoms): 33 s on one H200.", "r²SCAN in our DFT code: both charges' relaxations, the points of both curves, and the searches for lower electronic states (160 atoms): 1,260 s on 32 vCPUs (Intel Xeon 6975P-C).", "r²SCAN relaxation of the perfect supercell, and band edges in the primitive cell, in our DFT code (160 atoms): 17 s on 32 vCPUs (AMD EPYC)."]}